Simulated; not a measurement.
{"formula": "ZnPuF6", "space_group": "Fm-3m", "property": "effective masses", "method": {"name": "r²SCAN without spin–orbit coupling or phonons, as the bare bands' conductivity masses, averaged over each edge's carriers at 300 K", "program": "The DFT code and BoltzTraP2 26.3.1"}, "notes": ["The distance to the next band is the least at one k-point, among the states within 0.1 eV of the edge.", "The masses are averaged over magnetic domains.", "The moments are held in their order, which a real crystal may have lost at 300 K. Another order, even of nearly the same energy, can halve or double a heavy mass.", "Values are capped at 50 mₑ. A heavier mass is only rough, and the interpolation's noise can make it far too light.", "In reality an actinide's 5f bands are much changed by spin–orbit coupling and by correlation, which are left out, so the figures for any edge that is made of them are only a rough guide.", "The remaining notes are on the crystal's structure and ground state.", "A partly filled 5f shell has several states in r²SCAN, and a calculation can end in one that is up to 0.1 eV per atom above the lowest, with another gap and another ranking of the magnetic orders.", "r²SCAN puts the filled 5f levels of plutonium too high and the empty ones too low, so the real gap may be much wider than r²SCAN's, as it was by 1.5 to 2 eV in our tests of three dioxides.", "r²SCAN can choose the wrong magnetic order, or give one to a crystal that really has none."], "caution": "Some of these results are doubtful; see the notes after them.", "structure": {"cell": {"a": 8.323}, "sites": [["Zn", "4a", 0, 0, 0], ["Pu", "4b", 0.5, 0.5, 0.5], ["F", "24e", 0.2416, 0, 0]], "relaxed_in": "r²SCAN", "starting_structure": "a calculated one from the Open Quantum Materials Database"}, "values": {"electron_mass_mₑ": 8.2, "electron_density_of_states_mass_mₑ": 14, "effective_density_of_conduction_states_at_300_K_per_cm3": 1.3e+21, "distance_to_the_next_conduction_band_of_its_spin_eV": 0.0, "hole_mass_mₑ": "over 50", "hole_density_of_states_mass_mₑ": 38, "effective_density_of_valence_states_at_300_K_per_cm3": 5.9e+21, "distance_to_the_next_valence_band_of_its_spin_eV": 0.24}, "ground_state": {"method": "r²SCAN", "program": "dft", "energy_above_hull_meV_per_atom": 90, "magnetic_order": "antiferromagnetic"}, "notes_on_the_results": {"notes": ["Holes: 1600 mₑ in all directions. Their density-of-states mass, with all bands and valleys, is 38.3 mₑ. At the edge's own wavevector, the next band of its spin lies 0.29 eV lower. Among the states within 0.1 eV of the edge, that vertical distance falls to about 0.24 eV.", "The gap of these bands, 1.06 eV, is well under HSE06's, 3.95, so their edges may be other states than the real ones, or have other shapes.", "The magnetic cell is twice as large as the crystal's primitive cell. That folds the bands, so the next band can be the same one, brought from another wavevector.", "The remaining notes are on the crystal's structure and ground state.", "The ground state's moments on plutonium are the spins alone, without the orbital moments that spin–orbit coupling brings. The real moments on plutonium, and their order, may be quite different, or they may vanish.", "In its magnetic order, a distortion strains the crystal by up to 1.0%, which is averaged out in the structure that is given."], "on_the_method": {"known_error": "We have no test on magnets or on bands as narrow as its electrons' and holes', whose masses depend strongly on the functional, and whose real carriers often hop as small polarons."}}, "run_times": {"this_property": ["r²SCAN single point with band energies, 5 runs (16 atoms, 256 k-points, spin-polarised): from 63 s (bands at 28 k-points) to 2.1 min (bands at 128 k-points) on 16 vCPUs (Intel Xeon), summing to 8.0 min.", "BoltzTraP2, band interpolation and Boltzmann transport (16 atoms, 10 bands, 120 irreducible k-points): 5 s on 4 vCPUs (AMD EPYC).", "Together these used 2.1 vCPU-hours."]}}